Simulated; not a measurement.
{"formula": "NaZnP", "space_group": "P4/nmm", "property": "Seebeck coefficient against doping and temperature", "of": {"carriers": "holes"}, "method": {"name": "Boltzmann equation at a constant relaxation time, on HSE06's bands with spin–orbit coupling, as our own script fitted them to its levels and r²SCAN's", "program": "The DFT code and BoltzTraP2 26.3.1", "known_error": "In our only tests with gaps over 1 eV in r²SCAN, on three oxides and TiCoSb, whose gaps reach 2.2 eV, it fell short of all 14 measured coefficients, typically by a third."}, "notes": ["Each mass is that of one parabolic band with as many holes and the same conductivity or Seebeck coefficient.", "While one sign of carrier conducts, the coefficient depends on how the relaxation time changes with energy, and not on its length. The second set of values has scattering in proportion to the density of states, which in doped crystals missed measurements by more, nearly always falling short, and sometimes had the wrong sign.", "The highest power factor is sought among the dopings of 10¹⁷ to 10²¹ per cm³ that give the coefficient the carriers' own sign, and leave the Fermi level within 0.5 eV of the gap.", "Doping only moves the Fermi level in the static crystal's bands, which is crude at 10²¹ per cm³. Phonon drag and polarons are left out, and whether the crystal can be so doped or so heated isn't calculated.", "The remaining notes are on the crystal's structure and ground state.", "A real form can lie above another if it is made at high pressure or temperature. DFT can also misrank two forms, as r²SCAN puts rutile above anatase, and hcp Co above bcc.", "The gap in r²SCAN is typically 20 to 30% too narrow, by our tests."], "caution": "Some of these results are doubtful; see the notes after them.", "values": {"net_doping_per_cm3": [1e+18, 1e+19, 1e+20, 1e+21], "seebeck_coefficient_microvolt_per_K": {"300 K": [576, 379, 194, 65], "600 K": [673, 475, 281, 109], "900 K": [721, 523, 326, 140]}, "seebeck_coefficient_with_scattering_by_density_of_states_microvolt_per_K": {"300 K": [494, 301, 136, 43], "600 K": [610, 413, 225, 89], "900 K": [676, 478, 284, 121]}, "seebeck_coefficient_by_axis_microvolt_per_K": {"a": {"300 K": [578, 381, 195, 66], "600 K": [675, 477, 283, 111], "900 K": [723, 525, 328, 141]}, "c": {"300 K": [552, 355, 168, 3], "600 K": [621, 423, 226, 39], "900 K": [663, 464, 267, 87]}}, "conductivity_over_relaxation_time_1e18_per_ohm_m_s": {"300 K": [0.063, 0.63, 6.2, 53], "600 K": [0.057, 0.57, 5.6, 51], "900 K": [0.053, 0.53, 5.2, 48]}, "conductivity_over_relaxation_time_by_axis_1e18_per_ohm_m_s": {"a": {"300 K": [0.089, 0.89, 8.7, 77], "600 K": [0.082, 0.82, 8.1, 74], "900 K": [0.077, 0.77, 7.6, 71]}, "c": {"300 K": [0.011, 0.11, 0.99, 4.3], "600 K": [0.0073, 0.073, 0.68, 3.5], "900 K": [0.0052, 0.052, 0.49, 3.0]}}, "undoped_seebeck_coefficient_microvolt_per_K": {"900 K": -211}, "undoped_seebeck_coefficient_with_scattering_by_density_of_states_microvolt_per_K": {"900 K": -858}, "undoped_seebeck_coefficient_by_axis_microvolt_per_K": {"a": {"900 K": -206}, "c": {"900 K": -365}}, "undoped_conductivity_over_relaxation_time_1e18_per_ohm_m_s": {"900 K": 0.00023}, "undoped_conductivity_over_relaxation_time_by_axis_1e18_per_ohm_m_s": {"a": {"900 K": 0.00033}, "c": {"900 K": 2.4e-05}}, "undoped_carriers_of_each_sign_per_cm3": {"900 K": 1600000000000000.0}, "fermi_level_below_the_valence_band_top_eV": {"300 K": [-0.1, -0.03, 0.04, 0.18], "600 K": [-0.26, -0.14, -0.02, 0.16], "900 K": [-0.45, -0.27, -0.09, 0.14]}, "conductivity_mass_in_electron_masses": {"300 K": [0.45, 0.45, 0.46, 0.54], "600 K": [0.49, 0.49, 0.5, 0.56], "900 K": [0.53, 0.53, 0.54, 0.58]}, "seebeck_mass_in_electron_masses": {"300 K": [1.9, 1.9, 2.0, 2.2], "600 K": [2.0, 2.0, 2.0, 2.0], "900 K": [1.9, 1.9, 1.9, 1.8]}, "highest_power_factor_over_relaxation_time_1e10_W_per_m_K2_s": {"300 K": 26, "600 K": 66, "900 K": 97}, "doping_at_that_power_factor_per_cm3": {"300 K": 3e+20, "600 K": 6e+20, "900 K": 7e+20}, "seebeck_coefficient_at_that_power_factor_microvolt_per_K": {"300 K": 124, "600 K": 148, "900 K": 166}, "gap_of_these_bands_eV": 1.75}, "structure": {"origin_choice": 2, "cell": {"a": 4.03, "c": 6.864}, "sites": [["Na", "2c", 0.25, 0.25, 0.3552], ["Zn", "2a", 0.75, 0.25, 0], ["P", "2c", 0.25, 0.25, 0.7886]], "relaxed_in": "r²SCAN", "starting_structure": "a calculated one from the Materials Project"}, "ground_state": {"method": "r²SCAN", "program": "dft", "energy_above_hull_meV_per_atom": 21, "magnetic_order": "none"}, "notes_on_the_results": {"notes": ["The bands are r²SCAN's, corrected by a fit to HSE06's own levels at 55 k-points. Near the edges the fit misses a point that is left out of it by about 2 meV, on average.", "The bands have a gap of 1.75 eV, against a gap of 1.20 eV in r²SCAN with spin–orbit coupling.", "Within 0.3 eV of their top, the valence bands have maxima at Γ (one valley) and at Γ (one valley, 0.03 eV lower).", "The sums count the calculated bands' states within 1.2 eV of the band edges, with BoltzTraP2's limit on the Fermi function's argument (fd._FD_XMAX) set to 60. For the second set, our script finds the mean squared velocity at each energy in bins of 0.005 meV, on up to eight randomly shifted k-meshes.", "BoltzTraP2 interpolated the bands from 516 k-points that symmetry leaves distinct, and misses further points near the edges by about 1 meV. As a check, the sums were repeated with those further points in the interpolation, with other random shifts. That changes the given tables of Seebeck coefficients and conductivities by 1% or less, with a coefficient's size taken as at least 86 μV/K and at most 500.", "The undoped values hang on the gap, and the coefficient above all on the assumption that electrons and holes have the same relaxation time. At 900 K they hold only for a perfect crystal, since a real one's defects can outnumber so few carriers. At 300 and 600 K so few carriers cross the gap that they aren't given.", "The values without an axis are for grains of all orientations side by side. It can conduct under 5% as well along c as it does at best, so the coefficient there is of little use.", "The remaining notes are on the crystal's structure and ground state.", "The crystal lies 21 meV per atom above another structure of this formula, one built by analogy with a form of KZnP, in space group P6_3/mmc."]}, "run_times": {"this_property": ["r²SCAN+SOC single point with band energies, 5 runs (6 atoms, 96 k-points): from 3 s (bands at 50 k-points) to 17 s (bands at 126 k-points) on 16 vCPUs, summing to 35 s.", "r²SCAN+SOC single point with band energies, 3 runs (6 atoms, 96 k-points): from 13 s (bands at 12 k-points) to 17 s (bands at 19 k-points) on 4 vCPUs (Intel Xeon), summing to 45 s.", "Gaussian-process model of a hybrid's correction to the bands, 3 runs: 2 s each on 4 vCPUs (AMD EPYC), summing to 6 s.", "HSE06+SOC single point with band energies, 2 runs (6 atoms, 75 k-points, light settings): 47 s (bands at 19 k-points) and 98 s (bands at 24 k-points) on 16 vCPUs (Intel Xeon).", "BoltzTraP2, band interpolation and Boltzmann transport, 2 runs (6 atoms, 7 bands): 31 s (544 irreducible k-points) and 38 s (516 irreducible k-points) on 4 vCPUs (AMD EPYC).", "BoltzTraP2, band interpolation and search for valleys (6 atoms, 7 bands, 516 irreducible k-points): 23 s on 4 vCPUs (AMD EPYC).", "Together these used 58 vCPU-minutes."]}}